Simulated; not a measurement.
{"formula": "ThRuH3", "space_group": "Cmcm", "property": "Mössbauer parameters", "of": {"nucleus": "99Ru"}, "method": {"name": "r²SCAN", "program": "dft", "known_error": "In our tests its isomer shifts missed 11 measured ones by 0.06 mm/s on average, of a range of 1.9."}, "notes": ["The parameters are for atoms at rest. Velocities are for the γ ray of 89.4 keV. The coupling is eQVzz, for the excited level's tabulated quadrupole moment Q of +231 mb (Stone, IAEA, INDC(NDS)-0833, 2021).", "The isomer shift is against Ru metal, from the density at the nucleus by a straight line that is fitted to the measured shifts of 11 sites. Four of those are complex ions, which we calculated in salts of our own choice. We haven't compared this nucleus's calculated couplings with measured ones.", "Spin–orbit coupling is left out, which can move the gradients at and beside Th. In our tests it moved some heavy elements' by next to nothing, and Bi's in Bi₂Se₃ by over half."], "structure": {"cell": {"a": 3.971, "b": 11.641, "c": 4.814}, "sites": [["Th", "4c", 0, 0.1254, 0.25], ["Ru", "4c", 0, 0.4153, 0.25], ["H", "4c", 0, 0.9144, 0.25], ["H", "8f", 0, 0.3116, 0.5017]], "relaxed_in": "r²SCAN", "starting_structure": "a calculated one from the Alexandria database"}, "values": {"sites": {"Ru": {"isomer_shift_mm_per_s": -0.19, "quadrupole_coupling_mm_per_s": 0.46, "Vzz_1e21_V_per_m2": 6.0, "asymmetry": 0.25, "Vzz_axis": "along a"}}}, "ground_state": {"method": "r²SCAN", "program": "dft", "energy_above_hull_meV_per_atom": 0, "magnetic_order": "none"}, "notes_on_the_results": {"notes": ["By Löwdin's projections, Ru's d orbitals hold 7.38 electrons, and dxy + dx²−y² − (dxz + dyz)/2 − dz² is −0.17, with z along the axis of Vzz. These counts move charge from anions to cations, so they compare only between sites with like neighbours, and to about 0.03 electron. A positive imbalance makes Vzz more positive, but uneven p orbitals, which aren't counted, often outweigh it."]}, "run_times": {"this_property": ["r²SCAN single point with electric field gradients, 2 runs (10 atoms): 11 s (1,728 k-points) and 21 s (3,600 k-points) on 16 vCPUs.", "r²SCAN single point (10 atoms, 756 k-points): 28 s on 4 vCPUs (Intel Xeon).", "Together these used 10 vCPU-minutes."]}}